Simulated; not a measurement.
{"material": "I4₁/amd MoB(001) on P6₃/mmc Pr(0001)", "family": "joints between two conductors", "design": {"substrate": "Pr", "film": "MoB", "fit": 1}, "method": "One abrupt interface between two stoichiometric slabs in vacuum, at 0 K, with the film strained to the substrate. Indices are on the axes of each space group's standard setting. Each crystal was relaxed beforehand in r²SCAN+rVV10 in VASP. The learned potential PET-MAD ranked its faces and endings, and with D3 chose the arrangement, and but for magnetic metals and some other magnets set the film's thinning and inner displacements and each slab's far face, which DFT holds as they are. r²SCAN+rVV10 in our DFT code (PAW, 480 eV, dipole correction) relaxed up to 6 Å on each side of the interface, and the same atoms of each slab alone, for up to three pairs of endings. The values are those of the pair with the highest work of separation less the cost of its two cuts, which is the potential's less what the bare slabs gain in DFT.", "check_against_measurements": {"summary": "The works were compared with published values for 30 pairs. The 6 pairs of solid elements, whose values rest on estimated surface energies, were 0.27 J/m² off (root mean square), but the 24 of a metal on a carbide, nitride or boride, mostly measured as liquid drops and then raised by 28% (the median by which the solid metals' calculated surface energies exceed their liquids' measured surface tensions), were 1.3 J/m² too high on average, and their differences hardly beat predicting none (1.15 against 1.26 J/m²). The work functions of 41 faces, nearly all of elements, were 0.31 eV off, and 0.11 eV too low on average. Works between other compounds, and the distance, are unchecked. About a fifth of the library was added after this comparison: most of its magnets, ordered alloys and semimetals, every crystal of over 24 atoms, and those with Pr, Nd or a noble gas.", "properties": {"work of separation": {"bar": "missed, with an error in a change of 1.18 J/m², against a bar of 0.45 and 1.44 for predicting no change", "least_change_taken_as_resolved": "1.45 J/m²"}, "contact potential": {"bar": "missed, with an error in a change of 0.41 eV, against a bar of 0.30 and 0.82 for predicting no change", "least_change_taken_as_resolved": "0.45 eV"}}}, "warnings": ["The 4f electrons of Pr are held in the core, as for a trivalent atom, by pslibrary's PAW files with an added f projector that was set by agreement with VASP.", "Nothing tests how far the two crystals would react in time, or whether this interface could be grown. Other faces, endings or oxygen contents can give very different values."], "caution": "Some of these results are doubtful; see the notes after them.", "substrate": {"formula": "Pr", "space_group": "P6_3/mmc", "lattice_lengths_A": [3.727, 3.727, 11.948], "face": "(0001)", "cells_in_the_ending": 1, "outer_planes_before_relaxing": "Pr, Pr at 3.0 Å", "bare_work_function_eV": 3.36}, "film": {"formula": "MoB", "space_group": "I4_1/amd", "lattice_lengths_A": [3.115, 3.115, 16.951], "face": "(001)", "cells_in_the_ending": 1, "outer_planes_before_relaxing": "B, Mo at 0.7 Å, Mo at 2.5 Å", "on_the_relaxed_bare_face": "each element's outermost atom lies at a depth of 0.0 Å for B and 0.4 Å for Mo", "note": "The lattice lengths are the unstrained crystal's, and the bare levels the strained film's.", "bare_work_function_eV": 4.7}, "fit": "6 cells of MoB(001) on 5 of Pr(0001), with [100] along [1-100], in 60.2 Å² and 92 atoms; the film is strained by +3.6% and −0.3% in the plane and −1.1% along its normal", "values": {"work_of_separation_J_per_m2": 3.31, "shortest_distance_across_A": 2.54, "contact_potential_eV": 1.34}, "standard_errors": {}, "definitions": {"work_of_separation_J_per_m2": "The energy to part the interface into two relaxed slabs, with the film still strained.", "shortest_distance_across_A": "The shortest distance between an atom of the substrate and one of the film.", "contact_potential_eV": "The film's work function less the substrate's, on the bare faces that join."}, "search": ["the learned potential PET-MAD, with D3's dispersion, relaxed 32 placings, and has a work of separation of 3.14 J/m² for this one", "Pr ends, before relaxing and in one cell of its face, in Pr, Pr at 3.0 Å", "MoB ends, before relaxing and in one cell of its face, in B, Mo at 0.7 Å, Mo at 2.5 Å", "the potential has no spin, and was given La in place of Pr"], "other_endings": [], "bonding": "shortest distance across 2.54 Å (B–Pr, the film's atom first); contacts within 1.17 times their covalent radii and 0.7 Å of both atoms' shortest: B–Pr 11.6 per nm² at 2.54–3.14 Å, Mo–Pr 6.6 per nm² at 3.21–3.30 Å", "structure": {"cell_A": [[0.0, 6.456, 0.0], [-9.318, -3.228, 0.0], [0.0, 0.0, 35.84]], "symbols": "Pr Pr Pr Pr Pr Pr Pr Pr Pr Pr Pr Pr Pr Pr Pr Pr Pr Pr Pr Pr B Mo Mo B B Mo Mo B B Mo Mo B B Mo Mo B B Mo Mo B B Mo Mo B B Mo Mo B B Mo Mo B B Mo Mo B B Mo Mo B B Mo Mo B B Mo Mo B B Mo Mo B B Mo Mo B B Mo Mo B B Mo Mo B B Mo Mo B B Mo Mo B", "substrate_atoms": 20, "positions_from_the_learned_potential_A": [[-7.45, 2.15, 6.93], [-7.44, -0.01, 9.71], [-5.44, 0.37, 12.9], [-6.42, -1.21, 15.49], [-3.72, 2.15, 6.93], [-3.72, -0.01, 9.71], [-1.74, 0.4, 12.89], [-2.68, 5.26, 15.51], [-5.59, -1.08, 6.93], [-5.58, 3.22, 9.71], [-3.57, 3.61, 12.83], [-4.48, 1.99, 15.53], [-9.31, -1.08, 6.93], [-9.31, 3.22, 9.71], [-7.33, 3.61, 12.83], [-8.26, 2.01, 15.47], [-1.86, 5.37, 6.93], [-1.85, 3.22, 9.71], [-9.13, 0.37, 12.86], [-0.76, 1.99, 15.48], [-6.76, 2.0, 28.91], [-8.31, -2.85, 28.59], [-6.76, 1.99, 26.7], [-8.32, -2.85, 26.1], [-6.76, 3.61, 25.02], [-8.32, -1.23, 24.33], [-6.76, 3.59, 22.57], [-8.32, -1.23, 21.91], [-5.21, 3.61, 20.82], [-6.76, -1.23, 20.22], [-5.2, 3.62, 18.32], [-6.78, -1.23, 18.04], [-6.76, -1.23, 28.91], [-8.31, 0.38, 28.59], [-6.76, -1.23, 26.7], [-8.32, 0.38, 26.1], [-6.76, 0.38, 25.02], [-8.32, 2.0, 24.33], [-6.77, 0.4, 22.57], [-8.32, 2.0, 21.86], [-5.21, 0.39, 20.82], [-6.76, 2.0, 20.15], [-5.21, 0.38, 18.3], [-6.73, 2.0, 17.83], [-0.55, 5.23, 28.91], [-2.1, 0.38, 28.59], [-0.55, 5.22, 26.7], [-2.1, 0.38, 26.1], [-0.55, 0.38, 25.02], [-2.1, 2.0, 24.33], [-0.55, 0.36, 22.57], [-2.1, 2.0, 21.91], [-8.32, -2.85, 20.82], [-0.55, 2.0, 20.22], [-8.3, -2.84, 18.3], [-0.55, 2.0, 18.04], [-0.55, 2.0, 28.91], [-2.1, 3.61, 28.59], [-0.55, 1.99, 26.7], [-2.1, 3.61, 26.1], [-0.55, 3.61, 25.02], [-2.1, 5.22, 24.33], [-0.55, 3.63, 22.57], [-2.09, 5.22, 21.88], [-8.32, 0.39, 20.82], [-0.55, 5.22, 20.14], [-8.33, 0.37, 18.29], [-0.58, 5.23, 17.81], [-3.65, -1.23, 28.91], [-5.21, 0.38, 28.59], [-3.66, -1.23, 26.7], [-5.21, 0.38, 26.1], [-3.66, 0.38, 25.02], [-5.21, 2.0, 24.33], [-3.66, 0.38, 22.58], [-5.22, 2.0, 21.89], [-2.1, 0.38, 20.82], [-3.66, 2.0, 20.21], [-2.11, 0.4, 18.29], [-3.64, 2.0, 18.0], [-3.65, 2.0, 28.91], [-5.21, 3.61, 28.59], [-3.66, 1.99, 26.7], [-5.21, 3.61, 26.1], [-3.66, 3.61, 25.02], [-5.21, -1.23, 24.33], [-3.66, 3.62, 22.58], [-5.21, -1.23, 21.91], [-2.1, 3.62, 20.83], [-3.65, -1.23, 20.19], [-2.12, 3.61, 18.31], [-3.69, -1.23, 17.95]], "relaxed_positions_A": [[-7.45, 2.15, 6.93], [-7.44, -0.01, 9.71], [-5.48, 1.13, 12.72], [-6.4, -0.56, 15.88], [-3.72, 2.15, 6.93], [-3.72, -0.01, 9.71], [-1.75, 1.09, 12.74], [-2.71, 5.89, 15.87], [-5.59, -1.08, 6.93], [-5.58, 3.22, 9.71], [-3.64, 4.32, 12.7], [-4.31, 2.65, 15.88], [-9.31, -1.08, 6.93], [-9.31, 3.22, 9.71], [-7.36, 4.33, 12.7], [-8.16, 2.67, 15.83], [-1.86, 5.37, 6.93], [-1.85, 3.22, 9.71], [-9.23, 1.11, 12.7], [-0.64, 2.74, 15.88], [-6.7, 2.62, 29.27], [-8.26, -2.23, 28.95], [-6.7, 2.61, 27.06], [-8.26, -2.23, 26.45], [-6.7, 4.23, 25.38], [-8.26, -0.61, 24.69], [-6.71, 4.21, 22.93], [-8.26, -0.61, 22.25], [-5.15, 4.23, 21.17], [-6.7, -0.61, 20.56], [-5.15, 4.24, 18.63], [-6.72, -0.62, 18.4], [-6.7, -0.61, 29.27], [-8.26, 1.0, 28.95], [-6.7, -0.61, 27.06], [-8.26, 1.0, 26.45], [-6.7, 1.0, 25.38], [-8.26, 2.62, 24.69], [-6.71, 1.02, 22.93], [-8.26, 2.62, 22.2], [-5.15, 1.0, 21.16], [-6.71, 2.61, 20.49], [-5.14, 0.99, 18.63], [-6.67, 2.61, 18.16], [-0.49, 5.85, 29.27], [-2.04, 1.0, 28.95], [-0.49, 5.84, 27.06], [-2.05, 1.0, 26.45], [-0.49, 1.0, 25.38], [-2.05, 2.62, 24.69], [-0.49, 0.98, 22.93], [-2.05, 2.61, 22.25], [-8.26, -2.24, 21.16], [-0.49, 2.62, 20.56], [-8.25, -2.21, 18.63], [-0.48, 2.61, 18.41], [-0.49, 2.62, 29.27], [-2.04, 4.23, 28.95], [-0.49, 2.61, 27.06], [-2.05, 4.23, 26.45], [-0.49, 4.23, 25.38], [-2.05, 5.84, 24.69], [-0.49, 4.25, 22.93], [-2.04, 5.84, 22.22], [-8.26, 1.01, 21.16], [-0.49, 5.83, 20.48], [-8.26, 0.99, 18.63], [-0.52, 5.84, 18.12], [-3.6, -0.61, 29.27], [-5.15, 1.0, 28.95], [-3.6, -0.61, 27.06], [-5.15, 1.0, 26.45], [-3.6, 1.0, 25.38], [-5.15, 2.62, 24.69], [-3.6, 1.0, 22.93], [-5.16, 2.62, 22.23], [-2.04, 1.0, 21.16], [-3.61, 2.62, 20.55], [-2.04, 1.01, 18.63], [-3.57, 2.61, 18.35], [-3.6, 2.62, 29.27], [-5.15, 4.23, 28.95], [-3.6, 2.61, 27.06], [-5.15, 4.23, 26.45], [-3.6, 4.23, 25.38], [-5.15, -0.61, 24.69], [-3.6, 4.23, 22.94], [-5.15, -0.61, 22.24], [-2.05, 4.23, 21.17], [-3.59, -0.62, 20.53], [-2.06, 4.22, 18.64], [-3.63, -0.62, 18.31]], "largest_force_eV_per_A": 0.06}, "notes_on_the_results": {"warnings": ["The joined cell has rearranged, moving an atom of Pr in Pr by 1.4 Å, and another search could end elsewhere.", "Alone, the slab of Pr has rearranged, moving an atom of Pr by 2.0 Å. Its bare levels are that slab's, and the work is measured against it."]}, "run_times": ["structure search with the learned potential PET-MAD and D3 (92 atoms): 146 s on 16 vCPUs (AMD EPYC).", "r²SCAN+rVV10 relaxation of a slab in our DFT code, 2 runs (72 to 92 atoms): 110 to 547 s each on 16 vCPUs (AMD EPYC).", "r²SCAN+rVV10 single point of a slab in our DFT code, 2 runs (72 to 92 atoms): 75 to 212 s each on 16 vCPUs (AMD EPYC, Intel Xeon).", "r²SCAN+rVV10 relaxation of a slab in our DFT code (20 atoms): 281 s on 16 vCPUs (AMD EPYC).", "r²SCAN+rVV10 single point of a slab in our DFT code (20 atoms): 74 s on 16 vCPUs (AMD EPYC)."]}